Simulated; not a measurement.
{"formula": "CaLaFeSbO6", "space_group": "P1", "property": "surface energy and band edges", "of": {"face": "(0 0 1)", "terminations": ["O, with CaLa at 0.10 Å, O at 0.21 Å, 2 O at 1.68 Å, FeSb at 2.10 Å, 2 O at 2.52 Å and O at 4.01 Å beneath it as cut", "2 O, with FeSb at 0.39 Å, 2 O at 0.78 Å and CaLaO at 2.35 Å beneath it as cut"]}, "method": {"name": "r²SCAN+U (U = 2.5 eV on Fe) on a slab", "program": "dft"}, "notes": ["Those differ slightly, which adds to the error of any difference between the runs, and can by itself fail a check.", "The cut breaks 9.5 Ca–O (2.41 to 2.85 Å), 9.5 La–O (2.42 to 2.79 Å), 3.2 Fe–O (2.19 Å) and 3.2 Sb–O (1.98 Å) bonds per nm², for the two new faces together.", "The slab's two sides differ, so its energy and stress are their means, and any pair of numbers is in the order of the terminations.", "With a U, the d or f electrons at a face may have several states, and no other was sought.", "The slab is bare and stoichiometric. A learned potential (PET-OMat) chose its cut.", "The values leave out spin–orbit coupling.", "The remaining notes are on the crystal's structure and ground state.", "In our tests on oxides, the gap in r²SCAN with a U missed measured ones by 0.5 eV on average, and was about as often too wide as too narrow.", "r²SCAN+U can choose the wrong magnetic order, or give one to a crystal that really has none."], "caution": "Some of these results are doubtful; see the notes after them.", "structure": {"cell": {"a": 5.555, "b": 5.691, "c": 8.011, "alpha": 90.35, "beta": 90.38, "gamma": 91.66}, "sites": [["Ca", "1a", 0, 0, 0], ["Ca", "1a", 0.4909, 0.3951, 0.4963], ["La", "1a", 0.0164, 0.903, 0.4952], ["La", "1a", 0.5282, 0.4922, 0.9955], ["Fe", "1a", 0.0116, 0.4474, 0.2477], ["Fe", "1a", 0.5119, 0.9473, 0.7467], ["Sb", "1a", 0.0128, 0.4461, 0.7458], ["Sb", "1a", 0.5088, 0.9494, 0.245], ["O", "1a", 0.1054, 0.411, 0.9843], ["O", "1a", 0.208, 0.1707, 0.6902], ["O", "1a", 0.2272, 0.1438, 0.2922], ["O", "1a", 0.305, 0.6474, 0.6974], ["O", "1a", 0.3141, 0.6569, 0.2977], ["O", "1a", 0.4106, 0.9192, 0.0079], ["O", "1a", 0.5991, 0.9827, 0.4839], ["O", "1a", 0.7108, 0.2373, 0.1976], ["O", "1a", 0.7257, 0.2396, 0.7941], ["O", "1a", 0.7947, 0.7578, 0.1978], ["O", "1a", 0.8252, 0.7278, 0.8039], ["O", "1a", 0.908, 0.4774, 0.5096]], "relaxed_in": "r²SCAN+U (U = 2.5 eV on Fe)", "starting_structure": "a calculated one from the Materials Project", "slab": {"atoms": 120, "thickness_A": 24.0, "surface_cell": {"a": 7.84, "b": 8.07, "gamma": 88.6}}}, "values": {"mean_surface_energy_J_per_m2": null, "ionisation_energy_eV": null, "electron_affinity_eV": null}, "ground_state": {"method": "r²SCAN+U", "program": "dft", "energy_above_hull_meV_per_atom": 21, "magnetic_order": "antiferromagnetic"}, "notes_on_the_results": {"notes": ["As cut, the slab has an electric field inside, from a polar cut or from charge that passes between its sides, and it wasn't relaxed. Another termination of this face needn't have one. Such a field tilts a slab's levels, and makes its energy depend on its thickness. So its figures are unreliable, and none is given as a value."], "on_the_method": {"known_error": "None applies, since it gives no value."}}, "run_times": {"this_property": ["The learned potential PET-OMat, first guess at the structure, which DFT may not use (40 atoms): 16 s on 4 vCPUs (AMD EPYC).", "The learned potential PET-OMat, screening and relaxations of candidate slabs, 5 runs: from 92 s (at most 96 atoms, 1 face) to 6.5 min (at most 96 atoms, 8 faces) on 16 vCPUs, summing to 19 min.", "r²SCAN+U single point, 22 runs (spin-polarised): from 25 s (40 atoms, 3×3×3 k-mesh) to 33 min (200 atoms, 6 k-points, cell with vacuum) on 16 vCPUs, summing to 2.6 h.", "r²SCAN+U single point, 5 runs (spin-polarised, cell with vacuum): from 15 min (120 atoms, 6 k-points) to 3.4 h (200 atoms, 28 k-points) on 32 vCPUs, summing to 6.7 h.", "r²SCAN+U relaxation in a fixed cell, 9 runs (spin-polarised): from 92 s (40 atoms, 30 k-points, 5 steps) to 27 min (120 atoms, 3 k-points, cell with vacuum, 21 steps) on 16 vCPUs, summing to 80 min.", "r²SCAN+U relaxation in a fixed cell, 2 runs (200 atoms, 6 k-points, spin-polarised, cell with vacuum): 16 min (9 steps) and 22 min (11 steps) on 32 vCPUs (AMD EPYC).", "r²SCAN+U single point with band energies (200 atoms, 8 k-points, bands at 17 k-points, spin-polarised, cell with vacuum): 35 min on 32 vCPUs (Intel Xeon).", "r²SCAN+U single point with band energies, 4 runs (spin-polarised): from 20 s (40 atoms, 16 k-points, bands at 1 k-point) to 71 min (200 atoms, 8 k-points, bands at 17 k-points, cell with vacuum) on 16 vCPUs, summing to 88 min.", "HSE06 single point with band energies (40 atoms, 16 k-points, bands at 1 k-point, spin-polarised): 2.9 min on 32 vCPUs (AMD EPYC).", "PBEsol+U single point, 2 runs (40 atoms, 8 k-points, spin-polarised): 16 to 50 s each on 4 vCPUs.", "PBEsol+U search for the lowest filling of the orbitals (40 atoms, 8 k-points, spin-polarised, light settings): 4.3 min on 4 vCPUs (Intel Xeon Platinum 8175M).", "HSE06 single point with band energies (40 atoms, 16 k-points, bands at 1 k-point, spin-polarised): 13 min on 32 vCPUs (AMD EPYC).", "HSE06 single point, with its SCF unconverged, 4 runs (120 atoms, 3 k-points, spin-polarised, cell with vacuum): 46 to 70 min each on 32 vCPUs (Intel Xeon), summing to 3.9 h.", "r²SCAN+U single point, 2 runs (6 k-points, spin-polarised, cell with vacuum): 39 min (120 atoms) and 2.0 h (200 atoms) on 32 vCPUs (Intel Xeon).", "r²SCAN+U relaxation in a fixed cell, with its SCF unconverged (80 atoms, 4 k-points, spin-polarised, cell with vacuum): 11 min on 16 vCPUs (AMD EPYC).", "r²SCAN+U relaxation in a fixed cell (80 atoms, 4 k-points, spin-polarised, cell with vacuum, 6 steps): 72 min on 32 vCPUs (Intel Xeon).", "r²SCAN+U single point, with its SCF unconverged, 5 runs (120 atoms, spin-polarised, cell with vacuum): from 25 min (6 k-points) to 6.8 h (35 k-points) on 32 vCPUs, summing to 12 h.", "r²SCAN+U single point, out of memory, 2 runs (120 atoms, spin-polarised, cell with vacuum): 7 s (6 k-points) and 58 s (35 k-points) on 32 vCPUs.", "HSE06 single point (80 atoms, 4 k-points, spin-polarised, cell with vacuum): 5.2 h on 32 vCPUs (Intel Xeon).", "Together these used 1157 vCPU-hours.", "These runs were for 8 cuts of its faces together."]}}